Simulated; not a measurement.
{"formula": "ZnTa2O6", "space_group": "Pbcn", "property": "phonon spectrum", "method": {"name": "harmonic phonons by finite displacements in r²SCAN", "program": "The DFT code for the forces and phonopy 4.13 for the interpolation, with our own scripts for the force constants and sums", "known_error": "In our tests of r²SCAN on insulators without moments, the highest optical frequency at Γ, without any longitudinal shift, was typically 1.3% from the measured one (91 crystals) and the entropy at 298 K 1.2% (62), with nine in ten within about 6 and 4%, but one soft polar mode was 30% too low."}, "notes": ["The force constants are from frozen waves at 10 distinct wavevectors, on a superlattice that is at least 13 Å across.", "The LO–TO splitting is from Born charges and ε∞ found by perturbation theory with r²SCAN.", "The sums over the modes are given whether or not the crystal survives to each temperature, and leave out anharmonicity and thermal expansion.", "An instability between the calculated wavevectors could be missed, as could a weak one to a uniform strain.", "The Debye temperature is that of a Debye spectrum with the same mean frequency, and can lie far from the usual one, which rests on the sound waves.", "The dispersion's lines are in the reciprocal axes of the conventional cell, and run from Γ up to the wave that doubles the primitive cell. A point with * is interpolated, which is least sure for the lowest branches, and can make a real mode imaginary. At ζ = 0 the longitudinal modes have their shift for that direction. Only the lowest and the highest modes are listed, and … stands for the rest.", "Wavevectors q are in the reciprocal axes of the conventional cell.", "The values leave out spin–orbit coupling.", "The remaining notes are on the crystal's structure and ground state.", "In a wide-gap oxide of Ti, V, Nb, Ta, Mo or W, the gap in r²SCAN is typically 0 to 15% below the measured edge of absorption, by our tests."], "values": {"has_imaginary_modes": false, "highest_frequency_cm-1": 890, "optical_frequencies_at_gamma_cm-1": [32, 47, 49, 49, 76, 76, 86, 92, 102, 102, 103, 125, 139, 141, 143, 144, 149, 150, 153, 154, 156, 161, 166, 174, 174, 177, 181, 186, 187, 192, 205, 211, 214, 216, 220, 226, 237, 253, 256, 257, 258, 260, 267, 277, 282, 282, 297, 300, 305, 309, 346, 352, 353, 356, 357, 367, 373, 376, 377, 392, 393, 399, 400, 405, 411, 415, 417, 439, 441, 450, 463, 469, 470, 472, 472, 481, 505, 517, 522, 529, 531, 535, 546, 572, 586, 590, 595, 599, 602, 605, 621, 623, 632, 633, 678, 678, 712, 714, 730, 777, 807, 820, 823, 890, 890], "frequencies_at_zone_boundary_cm-1": {"q = (0, 1/2, 0)": [22, 22, 28, 28, 52, 52, 53, 53, 73, 73, 96, 96, 107, 107, 140, 140, 142, 142, 145, 145, 150, 150, 156, 156, 164, 164, 174, 174, 176, 176, 189, 189, 200, 200, 211, 211, 216, 216, 234, 234, 256, 256, 258, 258, 271, 271, 283, 283, 300, 300, 304, 304, 340, 340, 354, 354, 363, 363, 372, 372, 383, 383, 398, 398, 400, 400, 407, 407, 415, 415, 440, 440, 467, 467, 470, 470, 476, 476, 511, 511, 524, 524, 530, 530, 542, 542, 588, 588, 599, 599, 600, 600, 620, 620, 632, 632, 678, 678, 713, 713, 730, 730, 808, 808, 822, 822, 890, 890], "q = (1/2, 0, 1/2)": [55, 55, 55, 55, 86, 86, 86, 86, 102, 102, 102, 102, 108, 108, 108, 108, 132, 132, 132, 132, 148, 148, 148, 148, 175, 175, 175, 175, 208, 208, 208, 208, 237, 237, 237, 237, 246, 246, 246, 246, 269, 269, 269, 269, 286, 286, 286, 286, 309, 309, 309, 309, 333, 333, 333, 333, 346, 346, 346, 346, 382, 382, 382, 382, 389, 389, 389, 389, 406, 406, 406, 406, 456, 456, 456, 456, 480, 480, 480, 480, 516, 516, 516, 516, 562, 562, 562, 562, 577, 577, 577, 577, 606, 606, 606, 606, 693, 693, 693, 693, 795, 795, 795, 795, 848, 848, 848, 848], "q = (1/2, 1/2, 1/2)": [55, 55, 55, 55, 86, 86, 86, 86, 100, 100, 100, 100, 109, 109, 109, 109, 132, 132, 132, 132, 148, 148, 148, 148, 174, 174, 174, 174, 208, 208, 208, 208, 237, 237, 237, 237, 245, 245, 245, 245, 269, 269, 269, 269, 286, 286, 286, 286, 308, 308, 308, 308, 334, 334, 334, 334, 345, 345, 345, 345, 383, 383, 383, 383, 387, 387, 387, 387, 407, 407, 407, 407, 456, 456, 456, 456, 480, 480, 480, 480, 516, 516, 516, 516, 562, 562, 562, 562, 577, 577, 577, 577, 606, 606, 606, 606, 693, 693, 693, 693, 795, 795, 795, 795, 848, 848, 848, 848], "q = (1/2, 1/2, 0)": [57, 57, 62, 62, 76, 76, 85, 85, 112, 112, 115, 115, 122, 122, 128, 128, 147, 147, 154, 154, 155, 155, 161, 161, 172, 172, 175, 175, 178, 178, 198, 198, 201, 201, 214, 214, 243, 243, 245, 245, 249, 249, 264, 264, 266, 266, 274, 274, 305, 305, 314, 314, 332, 332, 332, 332, 344, 344, 358, 358, 366, 366, 372, 372, 401, 401, 419, 419, 423, 423, 441, 441, 450, 450, 455, 455, 459, 459, 476, 476, 489, 489, 539, 539, 557, 557, 574, 574, 596, 596, 608, 608, 610, 610, 652, 652, 655, 655, 709, 709, 782, 782, 793, 793, 860, 860, 863, 863], "q = (1/2, 0, 0)": [58, 58, 62, 62, 76, 76, 85, 85, 113, 113, 113, 113, 123, 123, 128, 128, 149, 149, 153, 153, 155, 155, 159, 159, 171, 171, 176, 176, 178, 178, 199, 199, 201, 201, 214, 214, 243, 243, 245, 245, 248, 248, 262, 262, 269, 269, 272, 272, 306, 306, 315, 315, 329, 329, 333, 333, 344, 344, 356, 356, 363, 363, 378, 378, 410, 410, 411, 411, 419, 419, 438, 438, 454, 454, 458, 458, 459, 459, 474, 474, 491, 491, 537, 537, 565, 565, 566, 566, 599, 599, 606, 606, 611, 611, 648, 648, 658, 658, 709, 709, 782, 782, 793, 793, 860, 860, 863, 863], "q = (0, 0, 1/2)": [61, 61, 63, 63, 87, 87, 92, 92, 102, 102, 109, 109, 113, 113, 113, 113, 137, 137, 147, 147, 156, 156, 173, 173, 176, 176, 181, 181, 197, 197, 200, 200, 217, 217, 220, 220, 239, 239, 243, 243, 255, 255, 257, 257, 260, 260, 263, 263, 292, 292, 295, 295, 338, 338, 346, 346, 356, 356, 363, 363, 381, 381, 387, 387, 401, 401, 414, 414, 431, 431, 435, 435, 456, 456, 463, 463, 487, 487, 500, 500, 516, 516, 525, 525, 543, 543, 546, 546, 577, 577, 595, 595, 631, 631, 642, 642, 701, 701, 704, 704, 780, 780, 783, 783, 857, 857, 859, 859], "q = (0, 1/2, 1/2)": [62, 62, 62, 62, 88, 88, 88, 88, 107, 107, 107, 107, 112, 112, 112, 112, 142, 142, 142, 142, 163, 163, 163, 163, 182, 182, 182, 182, 198, 198, 198, 198, 219, 219, 219, 219, 240, 240, 240, 240, 258, 258, 258, 258, 261, 261, 261, 261, 292, 292, 292, 292, 343, 343, 343, 343, 358, 358, 358, 358, 383, 383, 383, 383, 409, 409, 409, 409, 433, 433, 433, 433, 459, 459, 459, 459, 494, 494, 494, 494, 520, 520, 520, 520, 545, 545, 545, 545, 586, 586, 586, 586, 637, 637, 637, 637, 703, 703, 703, 703, 782, 782, 782, 782, 858, 858, 858, 858]}, "dispersion_cm-1": {"(ζ, 0, 0)": {"ζ = 0": [0, 0, 0, 32, 48, 49, 49, 76, 76, 91, 91, 102, 102, 103, 125, 139, 141, "…", 807, 820, 823, 890, 890], "ζ = 1/4*": [39, 50, 57, 57, 60, 71, 82, 85, 85, 88, 90, 111, 116, 119, 135, "…", 799, 836, 840, 880, 884], "ζ = 1/2": [58, 58, 62, 62, 76, 76, 85, 85, 113, 113, 113, 113, 123, 123, 128, 128, 149, 149, 153, 153, 155, 155, 159, 159, 171, 171, 176, 176, 178, 178, "…", 709, 709, 782, 782, 793, 793, 860, 860, 863, 863]}, "(0, ζ, 0)": {"ζ = 0": [0, 0, 0, 32, 47, 49, 49, 76, 76, 86, 91, 102, 102, 103, 125, 139, 141, "…", 810, 820, 823, 890, 890], "ζ = 1/4*": [12, 14, 26, 30, 39, 51, 53, 74, 75, 76, 90, 100, 104, 108, 130, "…", 809, 820, 823, 890, 890], "ζ = 1/2": [22, 22, 28, 28, 52, 52, 53, 53, 73, 73, 96, 96, 107, 107, 140, 140, 142, 142, 145, 145, 150, 150, 157, 157, 164, 164, 174, 174, 176, 176, "…", 713, 713, 730, 730, 808, 808, 822, 822, 890, 890]}, "(0, 0, ζ)": {"ζ = 0": [0, 0, 0, 32, 47, 49, 50, 76, 81, 86, 91, 102, 102, 103, 125, 139, 141, "…", 807, 820, 823, 890, 890], "ζ = 1/4*": [46, 50, 51, 59, 60, 64, 85, 89, 98, 99, 108, 109, 110, 113, 120, "…", 795, 831, 836, 881, 882], "ζ = 1/2": [61, 61, 63, 63, 87, 87, 92, 92, 102, 102, 109, 109, 113, 113, 113, 113, 137, 137, 147, 147, 157, 157, 173, 173, 176, 176, 181, 181, 197, 197, "…", 704, 704, 780, 780, 783, 783, 857, 857, 859, 859]}}, "density_of_states": {"bin_width_cm-1": 50, "percent_of_modes": [1, 8, 9, 10, 8, 9, 6, 8, 8, 6, 4, 6, 4, 2, 2, 3, 2, 2]}, "mean_frequency_cm-1": 362, "mean_frequency_by_element_cm-1": {"Zn": 164, "Ta": 172, "O": 459}, "debye_temperature_of_the_mean_frequency_K": 695, "widest_gap_cm-1": 15, "branch_groups": [{"branches": 100, "range_cm-1": [0, 714], "kinetic_energy_percent": {"O": 64, "Ta": 24, "Zn": 12}}, {"branches": 4, "range_cm-1": [729, 810], "kinetic_energy_percent": {"O": 97}}, {"branches": 4, "range_cm-1": [820, 890], "kinetic_energy_percent": {"O": 98}}], "zero_point_energy_meV_per_atom": 67.4, "vibrational_free_energy_meV_per_atom": {"50 K": 67, "100 K": 65, "200 K": 56, "298 K": 39, "600 K": -49, "1000 K": -220}, "vibrational_entropy_J_per_K_mol_atoms": {"50 K": 1.6, "100 K": 5.3, "200 K": 13.2, "298 K": 20.0, "600 K": 34.9, "1000 K": 47.0}, "isochoric_heat_capacity_J_per_K_mol_atoms": {"50 K": 3.2, "100 K": 8.0, "200 K": 15.1, "298 K": 18.9, "600 K": 23.0, "1000 K": 24.2}, "isochoric_specific_heat_at_298_K_J_per_g_K": 0.325, "mean_on_site_force_constant_N_per_m": {"Zn": 128, "Ta": 478, "O": 233}, "rms_displacement_along_one_axis_at_298_K_Å": {"Zn": 0.086, "Ta": 0.065, "O": 0.077}, "rms_displacement_along_one_axis_at_0_K_Å": {"Zn": 0.043, "Ta": 0.028, "O": 0.054}, "rms_displacement_by_axis_at_298_K_Å": {"Zn": {"a": 0.083, "b": 0.095, "c": 0.08}, "Ta": {"a": 0.067, "b": 0.066, "c": 0.063}, "O": {"a": 0.076, "b": 0.079, "c": 0.075}}}, "structure": {"cell": {"a": 4.707, "b": 17.119, "c": 5.059}, "sites": [["Zn", "4c", 0, 0.1022, 0.25], ["Ta", "4c", 0, 0.444, 0.25], ["Ta", "4c", 0, 0.7802, 0.25], ["O", "8d", 0.2187, 0.4646, 0.5719], ["O", "8d", 0.2299, 0.1286, 0.5987], ["O", "8d", 0.239, 0.2106, 0.0738]], "relaxed_in": "r²SCAN", "starting_structure": "a measured one from the Crystallography Open Database"}, "ground_state": {"method": "r²SCAN", "program": "dft", "energy_above_hull_meV_per_atom": 0, "magnetic_order": "none"}, "notes_on_the_results": {"notes": ["The optical frequencies at Γ are without the shift of the longitudinal modes, which takes none above the highest.", "The zone's boundary is listed only where a wave doubles the cell. The softest mode there has 77% of its kinetic energy on Ta and 14% on O, and moves the atoms mostly along a. Ta moves furthest."]}, "run_times": {"this_property": ["r²SCAN single point, 184 runs: from 16 s (36 atoms, 64 k-points) to 2.7 min (144 atoms, 16 k-points) on 16 vCPUs, summing to 3.8 h.", "r²SCAN DFPT permittivity and Born charges with their ground state (36 atoms, 24 k-points, further k-points of its own for the field's response): 33 s on 16 vCPUs (AMD EPYC).", "phonopy, phonon spectrum and thermal properties from given force constants (36 atoms): 16 s on 4 vCPUs (Intel Xeon).", "phonopy, phonon density of states from given force constants (36 atoms): 3 s on 4 vCPUs (Intel Xeon).", "phonopy, phonon dispersion from given force constants (36 atoms): 2 s on 4 vCPUs (Intel Xeon).", "Together these used 61 vCPU-hours."]}}